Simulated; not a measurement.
{"formula": "CaPd2As", "space_group": "Pnma", "property": "relaxed structure and formation energy", "method": {"name": "r²SCAN", "program": "dft", "known_error": "On compounds other than oxides and halides in our tests, it missed measured formation enthalpies by 0.06 eV per atom and volumes by 1.6% on average. Its competing phases and elements may have used any of our builds. Put on one zero, their energies agreed within 0.13 meV per atom in nine of ten, but about one magnetic run in fifty ended in another state."}, "notes": ["A learned potential took the relaxation's first steps, and DFT finished it. No distortion of lower symmetry was looked for, except any that an order of spins or orbitals brings, so the crystal may be unstable against one.", "The hull is built from a list of measured and predicted phases of these elements, in the same method. Most of those were relaxed by a learned potential and then loosely by DFT, which in a few left the potential's cell as it was.", "In our tests the cohesive energies of 22 transition metals missed by 0.4 eV per atom on average, and a compound carries its elements' errors in proportion.", "The states at the Fermi level are averaged over about 0.1 eV.", "The formation energy is relative to fcc Ca, fcc Pd (ferromagnetic in r²SCAN, unlike the real metal; the moments lower that metal by about 10 meV per Pd atom) and black As (not its usual form).", "Our list of phases has no other structure of this formula, so none was compared."], "structure": {"cell": {"a": 7.512, "b": 7.07, "c": 5.58}, "sites": [["Ca", "4c", 0.0245, 0.25, 0.1353], ["Pd", "8d", 0.1735, 0.0513, 0.591], ["As", "4c", 0.3721, 0.25, 0.8595]], "relaxed_in": "r²SCAN", "before_relaxation": {"source": "a calculated one from the Alexandria database", "space_group": "Pnma", "cell": {"a": 7.534, "b": 7.138, "c": 5.634}, "sites": [["Ca", "4c", 0.0241, 0.25, 0.1345], ["Pd", "8d", 0.1745, 0.0512, 0.5914], ["As", "4c", 0.3734, 0.25, 0.8602]]}}, "values": {"formation_energy_eV_per_atom": -0.866, "energy_above_hull_meV_per_atom": 0, "cohesive_energy_eV_per_atom": 4.15, "band_gap_eV": 0.0, "states_at_fermi_level_per_eV_per_atom": 0.4, "unenhanced_sommerfeld_coefficient_mJ_per_K2_per_mol_of_atoms": 0.95, "density_g_per_cm3": 7.35, "volume_Å3_per_atom": 18.52, "magnetic_order": "none", "dimensions_of_bonding": 3, "is_polar": false, "nearest_neighbours_Å": {"Pd–As": 2.51, "Ca–As": 2.99}, "neighbours": {"Ca": "3 As (1 at 2.99, 1 at 3.03 and 1 at 3.04 Å) and 8 Pd at 3.01 to 3.24 Å [2 more As at 3.83 Å]", "Pd": "3 As (1 at 2.51, 1 at 2.54 and 1 at 2.68 Å), 4 Pd (1 at 2.81, 1 at 2.89 and 2 at 3.10 Å) and 4 Ca at 3.01 to 3.24 Å", "As": "6 Pd (2 at 2.51, 2 at 2.54 and 2 at 2.68 Å) and 3 Ca (1 at 2.99, 1 at 3.03 and 1 at 3.04 Å)"}, "shortest_distances_of_other_pairs_Å": {"Ca–Ca": 3.86}, "lowest_mixture_of_other_formulas": [{"formula": "Ca3Pd7As4", "space_group": "C2/m", "share_of_atoms": 0.438, "formation_energy_eV_per_atom": -0.825, "structure_is_from": "Alexandria"}, {"formula": "Ca2Pd6As", "space_group": "R-3m", "share_of_atoms": 0.281, "formation_energy_eV_per_atom": -0.716, "structure_is_by_analogy": true}, {"formula": "CaPdAs", "space_group": "P-6m2", "share_of_atoms": 0.281, "formation_energy_eV_per_atom": -1.058, "structure_is_by_analogy": true}], "energy_above_that_mixture_meV_per_atom": -6}, "notes_on_the_results": {"notes": ["Through its 3 As, Ca shares edges with 2 Pd, and corners with 6 Ca (Ca–As–Ca 82 to 143°) and 14 Pd. Through its 3 As, Pd shares edges with 1 Ca and 2 Pd, and corners with 7 Ca and 11 Pd (Pd–As–Pd 76 to 148°).", "The relaxed crystal is itself among the listed phases, one from Alexandria.", "No lower state came from starting with parallel spins."]}, "run_times": {"relaxation_and_ground_state": ["The learned potential PET-MAD, first guess at the structure, which DFT may not use (16 atoms): 14 s on 4 vCPUs (Intel Xeon).", "r²SCAN single point, 5 runs (16 atoms): from 21 s (120 k-points, light settings) to 41 s (120 k-points, spin-polarised, light settings) on 4 vCPUs, summing to 2.5 min.", "r²SCAN relaxation (16 atoms, 144 k-points, 6 steps): 34 s on 4 vCPUs (AMD EPYC 9R45).", "r²SCAN single point with band energies (16 atoms, 160 k-points, bands at 170 k-points): 2.4 min on 4 vCPUs (Intel Xeon Platinum 8488C).", "Together these used 23 vCPU-minutes."]}}